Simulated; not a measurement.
{"formula": "SnSi2Te6", "space_group": "C2/c", "property": "spin–orbit splittings at the band edges", "method": {"name": "r²SCAN with spin–orbit coupling", "program": "dft", "known_error": "In our tests on 11 semiconductors with no atom heavier than tellurium, r²SCAN's split-off energies were typically 5% under the measured ones (in Carrier and Wei, arXiv:cond-mat/0403409), while its gaps are usually too narrow, and its spin splittings have had only one test against measurement (Sakano et al., arXiv:1205.3005)."}, "notes": ["The bands, and so the gap, were made self-consistent with spin–orbit coupling, with no atom moved.", "The crystal has an inversion, which with time reversal keeps every level twofold, so no band's spins are split.", "Coordinates of k are in the reciprocal axes of the conventional cell."], "caution": "The crystal's structure or ground state is in some doubt; see the notes after the results.", "values": {"r²SCAN_gap_without_the_coupling_eV": 0.29, "r²SCAN_gap_with_the_coupling_eV": 0.29, "valence_top_at": "near k = (0.39, 0, 0.12)", "conduction_bottom_at": "near k = (0.37, 0, −0.42)", "valence_spin_splitting_meV": 0, "valence_spin_splitting_coefficient_α_eV_Å": 0, "conduction_spin_splitting_meV": 0, "conduction_spin_splitting_coefficient_α_eV_Å": 0}, "structure": {"cell": {"a": 13.295, "b": 12.518, "c": 7.214, "beta": 104.18}, "sites": [["Sn", "4e", 0, 0.128, 0.25], ["Si", "8f", 0.193, 0.441, 0.2227], ["Te", "8f", 0.1131, 0.0662, 0.6714], ["Te", "8f", 0.1253, 0.3941, 0.5152], ["Te", "8f", 0.146, 0.2782, 0.003]], "relaxed_in": "r²SCAN+rVV10", "starting_structure": "a calculated one from the Alexandria database"}, "ground_state": {"method": "r²SCAN+rVV10", "program": "dft", "energy_above_hull_meV_per_atom": 102, "magnetic_order": "none"}, "notes_on_the_results": {"notes": ["Without the coupling, neither edge is a threefold level that lies clear of the other bands, so no split-off energy is given.", "The remaining notes are on the crystal's structure and ground state.", "In r²SCAN+rVV10, a gap as narrow as this crystal's is often half the real one, or less."]}, "run_times": {"this_property": ["r²SCAN single point (18 atoms, 24 k-points): 17 s on 4 vCPUs (Intel Xeon).", "r²SCAN single point (18 atoms, 75 k-points): 7 s on 16 vCPUs (AMD EPYC).", "r²SCAN single point with band energies, 3 runs (18 atoms, 48 k-points): from 16 s (bands at 68 k-points) to 23 s (bands at 105 k-points) on 16 vCPUs (AMD EPYC), summing to 60 s.", "r²SCAN+SOC single point with band energies (18 atoms, 30 k-points, with a search for the band edges over many further k-points): 23 s on 16 vCPUs (AMD EPYC).", "Together these used 25 vCPU-minutes."]}}